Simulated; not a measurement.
{"material": "amorphous SiO₂/largely crystalline HfO₂ with an oxide layer of 75% Lu and 25% Ge", "family": "dipole layers between amorphous silica and largely crystalline hafnia", "design": {"dopant": "Ge", "codopant": "Lu", "share": 75}, "added_cations_1e14_per_cm2": {"Ge": 1.81, "Lu": 5.44}, "method": "Learned potentials made this structure. NEP89 quenched the two films, and PET-MAD relaxed them, and then, with every mass set to 25 u, melted the middle of the stack at 5000 K, held it at 3200 K for 4.5 ps, cooled it to 1400 K in 9 ps and then to 100 K, and relaxed it. r²SCAN at 500 eV (PAW, Γ point, dipole correction) then relaxed it for up to 12 steps, towards 0.12 eV/Å. Atoms tagged 0 stayed where the potentials put them, and those tagged 2 moved as one body. The undoped stacks' and crystalline oxides' values were calculated beforehand in the DFT code, with the same PAW files. A threshold shift is the vacuum step of a blank, which is the same stack with a layer of HfO₂, less this stack's.", "check_against_measurements": "This method missed its check: for six elements, differences between mean shifts were 0.32 V off, where 0.25 was allowed and predicting no change gives 0.44. That supports a large change's direction, and not its size. The other quantities are unchecked. No measured shift was compared for Ge. No measured shift was compared for Lu.", "limits": "There is no silicon channel, gate metal or fixed charge, and the layer was put at the interface by hand. The potentials have no explicit long-range electrostatics. PET-MAD's energies favour large dipoles more than r²SCAN's do, so it probably exaggerates differences between layers. The slab's free faces can set its gap. The melt's height is fixed by an assumed volume for each oxide, which the added thickness mostly repeats.", "note": "This is one small glass. Its step scatters from glass to glass by 0.6 to 1.2 V, depending on the layer, so only the mean of many is a prediction. A state's shares are as the DFT code divides it among the atoms, and another division would give other shares.", "zero_of_the_shifts": "The blank only adds HfO₂ to HfO₂, which should shift nothing, yet its vacuum step lies 0.26 ± 0.05 V from that of the stack with no layer, for an unknown cause. So the zero of these shifts is unsure by about that much, and those from the blank were mostly more negative than the measured ones. This layer's mean shift is negative from the blank and positive from the stack with no layer, so the calculation doesn't show which way it moves a threshold.", "threshold_shift_of_all_cells_V": {"mean": -0.256, "standard_error": 0.082, "cells": 127, "mean_from_the_stack_with_no_layer": 0.015}, "r2SCAN": {"vacuum_step_hafnia_less_silica_eV": -1.674, "slab_gap_eV": 3.403, "highest_filled_state_shares": {"Si": 0.02, "O": 0.89, "Hf": 0.0, "Ge": 0.0, "Lu": 0.08}, "lowest_empty_state_shares": {"Si": 0.01, "O": 0.39, "Hf": 0.6, "Ge": 0.0, "Lu": 0.0}, "threshold_shift_V": 1.053, "largest_force_left_eV_per_angstrom": 0.078, "dopants": {"Ge": {"effective_coordination_number": 3.93, "oxygen_bond_angstrom": 1.754, "share_of_its_oxygens_on_Si": 0.12, "share_of_its_oxygens_on_Hf": 0.75}, "Lu": {"effective_coordination_number": 5.02, "oxygen_bond_angstrom": 2.191, "share_of_its_oxygens_on_Si": 0.52, "share_of_its_oxygens_on_Hf": 0.39}}, "Si_O_Si_bridges": 40, "oxygens_on_one_Si": 16, "O_O_bonds": 0}, "structure_from_the_learned_potentials": {"cell_angstrom": [10.5, 10.5, 29.0], "elements": "Si O O Si Si O O O O Si O O O Si O Si O Si O O O O Si O Si Si Si Si O O Si O O O Si Si Si Si O O O O Si O O O Si O O O O O O O O Si O O O O O O O O O Si O Si O Si O Si O O O Hf O O Hf O Hf Hf Hf O O Hf Hf O Hf O O O Hf O Hf O O O O O Hf Hf O O Hf O Hf O O O O O O Hf Hf O O Hf O O O O O Hf O Hf O O O Hf O Hf O O O Hf Hf O O Hf O O O O O O O O Ge O O O O Lu O Lu Lu Lu O O Ge O Lu O Lu", "tags": "011110101110101011011100011100110011010010000101001111111101111000100001212211212121211222211211112122212211112111122122121122222212211212112121111111111111111111111", "positions_angstrom": [[6.169, 8.598, 8.428], [0.779, 10.202, 11.421], [9.624, 3.09, 9.679], [9.789, 9.99, 10.936], [7.554, 4.312, 11.772], [3.147, 6.063, 6.669], [3.319, 7.804, 15.597], [7.966, 6.501, 5.926], [5.41, 8.14, 9.799], [7.754, 9.081, 13.102], [7.251, 5.09, 13.168], [3.481, 0.656, 8.089], [6.721, 1.358, 19.496], [1.668, 5.991, 7.359], [6.355, 4.612, 10.679], [1.436, 3.488, 6.06], [0.983, 7.519, 14.302], [2.058, 10.452, 12.475], [7.749, 8.847, 8.619], [10.155, 4.839, 13.913], [4.986, 1.253, 10.119], [8.705, 10.108, 12.204], [9.06, 3.06, 6.406], [9.16, 4.525, 7.05], [2.323, 1.757, 8.276], [10.26, 3.889, 10.908], [7.905, 1.952, 20.343], [2.026, 5.928, 10.309], [2.502, 4.258, 5.047], [5.231, 5.897, 5.269], [8.597, 7.707, 9.412], [9.066, 4.936, 11.343], [0.892, 1.212, 8.798], [1.892, 6.64, 8.839], [6.123, 7.501, 11.11], [0.103, 3.327, 13.776], [6.396, 6.218, 6.413], [2.738, 4.112, 14.981], [6.425, 4.864, 7.35], [9.197, 1.808, 7.439], [6.479, 8.612, 12.224], [5.918, 7.503, 7.268], [6.14, 3.351, 6.773], [2.119, 2.193, 6.724], [5.834, 2.175, 7.843], [2.904, 2.682, 9.498], [3.899, 4.96, 5.696], [5.12, 6.418, 11.861], [10.445, 3.09, 5.465], [4.702, 3.563, 6.024], [3.087, 5.133, 13.822], [2.869, 1.236, 11.798], [1.006, 4.674, 10.315], [0.21, 2.971, 12.17], [3.572, 5.409, 10.22], [3.76, 2.122, 10.806], [4.321, 3.429, 11.629], [9.223, 0.523, 9.832], [7.493, 2.953, 5.89], [7.709, 2.739, 11.961], [7.569, 6.993, 10.485], [9.685, 8.43, 10.386], [1.361, 0.307, 13.879], [9.209, 6.753, 8.257], [0.376, 6.528, 6.438], [5.028, 0.92, 8.507], [1.603, 6.732, 11.648], [9.854, 1.72, 8.921], [5.696, 10.062, 8.007], [9.309, 6.097, 6.808], [1.32, 4.409, 7.42], [4.806, 4.91, 11.131], [7.402, 10.209, 22.136], [0.672, 9.05, 18.493], [2.148, 2.474, 23.901], [5.652, 3.845, 22.426], [7.464, 5.491, 18.661], [8.546, 7.764, 17.996], [3.904, 6.429, 23.529], [2.295, 8.894, 20.358], [2.152, 3.844, 22.428], [2.408, 10.243, 18.649], [9.151, 9.095, 22.428], [2.108, 10.324, 16.709], [5.654, 5.283, 23.952], [5.789, 10.278, 18.287], [0.565, 7.552, 19.834], [7.4, 7.683, 21.944], [0.404, 6.43, 23.529], [0.399, 7.682, 21.944], [9.152, 7.725, 23.902], [5.896, 8.921, 20.062], [9.406, 10.09, 18.509], [5.654, 0.034, 23.951], [2.052, 4.977, 18.279], [10.475, 1.278, 17.987], [9.923, 9.62, 16.214], [9.2, 0.949, 20.175], [2.149, 7.724, 23.904], [4.172, 0.808, 19.043], [2.151, 9.094, 22.43], [7.404, 6.43, 23.528], [3.896, 7.682, 21.945], [6.078, 4.008, 16.882], [0.402, 1.181, 23.526], [0.402, 10.208, 22.138], [0.235, 2.462, 19.649], [5.455, 3.61, 20.316], [1.891, 1.282, 19.866], [9.478, 6.273, 19.939], [0.398, 2.432, 21.942], [2.325, 6.416, 19.744], [8.836, 3.335, 20.238], [6.992, 4.979, 15.124], [7.604, 7.296, 19.829], [9.152, 0.033, 23.952], [3.895, 2.432, 21.942], [5.571, 4.842, 18.737], [0.404, 4.959, 22.139], [2.152, 0.032, 23.952], [1.974, 3.729, 20.219], [5.649, 2.475, 23.897], [2.291, 4.88, 16.338], [4.053, 7.611, 19.8], [2.155, 5.282, 23.953], [3.902, 1.181, 23.527], [9.149, 2.475, 23.898], [3.902, 4.958, 22.138], [5.65, 7.724, 23.9], [9.152, 3.846, 22.426], [0.196, 4.077, 18.292], [7.403, 1.181, 23.525], [3.901, 10.208, 22.138], [5.435, 1.029, 16.718], [5.962, 8.59, 16.927], [5.651, 9.096, 22.427], [3.675, 2.491, 19.894], [7.397, 2.434, 21.941], [5.662, 6.386, 20.115], [9.338, 5.664, 17.884], [9.153, 5.284, 23.952], [9.15, 8.825, 20.272], [7.403, 4.961, 22.136], [3.909, 8.918, 18.286], [9.611, 2.216, 14.477], [3.015, 9.183, 12.563], [0.672, 6.623, 17.77], [3.873, 2.984, 15.331], [5.392, 2.573, 16.033], [7.71, 10.256, 17.573], [7.295, 10.042, 14.32], [4.321, 6.368, 17.926], [1.468, 3.06, 14.644], [10.189, 6.646, 12.962], [3.757, 3.772, 18.356], [7.983, 8.637, 16.03], [0.622, 0.94, 15.674], [1.248, 8.298, 16.243], [8.559, 7.863, 13.778], [6.616, 2.857, 14.761], [4.728, 7.418, 16.495], [8.544, 5.724, 16.054], [2.923, 7.275, 13.423], [5.745, 6.454, 15.393], [7.832, 1.552, 13.615]]}, "structure_after_r2SCAN": {"cell_angstrom": [10.5, 10.5, 29.0], "elements": "Si O O Si Si O O O O Si O O O Si O Si O Si O O O O Si O Si Si Si Si O O Si O O O Si Si Si Si O O O O Si O O O Si O O O O O O O O Si O O O O O O O O O Si O Si O Si O Si O O O Hf O O Hf O Hf Hf Hf O O Hf Hf O Hf O O O Hf O Hf O O O O O Hf Hf O O Hf O Hf O O O O O O Hf Hf O O Hf O O O O O Hf O Hf O O O Hf O Hf O O O Hf Hf O O Hf O O O O O O O O Ge O O O O Lu O Lu Lu Lu O O Ge O Lu O Lu", "tags": "011110101110101011011100011100110011010010000101001111111101111000100001212211212121211222211211112122212211112111122122121122222212211212112121111111111111111111111", "positions_angstrom": [[6.169, 8.598, 8.428], [0.887, 10.196, 11.327], [9.721, 3.124, 9.63], [9.888, 9.999, 10.867], [7.734, 4.448, 11.66], [3.147, 6.063, 6.669], [3.696, 8.025, 15.394], [7.966, 6.501, 5.926], [5.451, 8.161, 9.822], [7.878, 9.177, 13.045], [7.484, 5.304, 13.01], [3.481, 0.656, 8.089], [7.145, 1.678, 19.278], [1.668, 5.991, 7.359], [6.465, 4.679, 10.63], [1.436, 3.488, 6.06], [1.27, 7.615, 14.189], [2.181, 10.472, 12.358], [7.749, 8.847, 8.619], [10.397, 4.97, 13.76], [5.012, 1.262, 10.109], [8.822, 10.172, 12.124], [9.06, 3.06, 6.406], [9.16, 4.525, 7.05], [2.323, 1.757, 8.276], [10.398, 3.932, 10.833], [8.343, 2.26, 20.117], [2.182, 5.931, 10.266], [2.502, 4.258, 5.047], [5.231, 5.897, 5.269], [8.627, 7.727, 9.396], [9.242, 5.043, 11.192], [0.892, 1.212, 8.798], [1.892, 6.64, 8.839], [6.202, 7.558, 11.124], [0.333, 3.456, 13.665], [6.396, 6.218, 6.413], [3.042, 4.23, 14.795], [6.425, 4.864, 7.35], [9.197, 1.808, 7.439], [6.57, 8.673, 12.236], [5.918, 7.503, 7.268], [6.14, 3.351, 6.773], [2.119, 2.193, 6.724], [5.834, 2.175, 7.843], [2.948, 2.713, 9.45], [3.899, 4.96, 5.696], [5.207, 6.465, 11.862], [10.445, 3.09, 5.465], [4.702, 3.563, 6.024], [3.409, 5.208, 13.608], [2.906, 1.329, 11.761], [1.207, 4.652, 10.314], [0.328, 2.999, 12.093], [3.738, 5.464, 10.124], [3.811, 2.182, 10.76], [4.419, 3.473, 11.564], [9.234, 0.518, 9.801], [7.493, 2.953, 5.89], [7.925, 2.881, 11.883], [7.634, 7.04, 10.506], [9.763, 8.442, 10.329], [1.511, 0.261, 13.788], [9.209, 6.753, 8.257], [0.376, 6.528, 6.438], [5.028, 0.92, 8.507], [1.808, 6.781, 11.581], [9.854, 1.72, 8.921], [5.696, 10.062, 8.007], [9.309, 6.097, 6.808], [1.32, 4.409, 7.42], [4.922, 4.955, 11.1], [7.858, 10.51, 21.913], [1.106, 9.317, 18.292], [2.604, 2.774, 23.678], [6.108, 4.146, 22.203], [7.913, 5.716, 18.481], [8.996, 7.984, 17.822], [4.36, 6.73, 23.306], [2.738, 9.189, 20.143], [2.608, 4.144, 22.205], [2.828, 10.53, 18.438], [9.607, 9.396, 22.206], [2.518, 10.593, 16.505], [6.111, 5.584, 23.729], [6.204, 10.538, 18.099], [1.014, 7.817, 19.623], [7.857, 7.984, 21.721], [0.86, 6.731, 23.306], [0.855, 7.983, 21.721], [9.608, 8.026, 23.679], [6.276, 9.231, 19.894], [9.83, 10.346, 18.312], [6.11, 0.334, 23.728], [2.513, 5.244, 18.081], [10.922, 1.536, 17.8], [10.285, 9.861, 16.095], [9.626, 1.241, 19.97], [2.605, 8.024, 23.681], [4.595, 1.07, 18.848], [2.607, 9.395, 22.207], [7.86, 6.731, 23.305], [4.353, 7.983, 21.722], [6.449, 4.253, 16.681], [0.858, 1.482, 23.303], [0.858, 10.509, 21.915], [0.684, 2.735, 19.441], [5.897, 3.916, 20.103], [2.339, 1.577, 19.661], [9.928, 6.531, 19.753], [0.854, 2.733, 21.719], [2.761, 6.694, 19.559], [9.288, 3.635, 20.019], [7.369, 5.21, 14.972], [8.063, 7.529, 19.632], [9.608, 0.334, 23.729], [4.352, 2.733, 21.72], [6.005, 5.129, 18.527], [0.86, 5.26, 21.916], [2.609, 0.333, 23.73], [2.44, 4.019, 20.004], [6.105, 2.776, 23.674], [2.629, 5.04, 16.131], [4.479, 7.906, 19.587], [2.611, 5.583, 23.73], [4.358, 1.482, 23.304], [9.605, 2.776, 23.675], [4.358, 5.259, 21.915], [6.106, 8.025, 23.677], [9.608, 4.147, 22.203], [0.652, 4.338, 18.104], [7.859, 1.482, 23.302], [4.357, 10.509, 21.916], [5.858, 1.278, 16.539], [6.374, 8.795, 16.795], [6.108, 9.397, 22.204], [4.131, 2.766, 19.677], [7.854, 2.735, 21.718], [6.101, 6.69, 19.872], [9.787, 5.899, 17.696], [9.609, 5.584, 23.729], [9.589, 9.102, 20.06], [7.859, 5.262, 21.913], [4.306, 9.179, 18.052], [9.862, 2.385, 14.439], [3.204, 9.255, 12.368], [1.113, 6.886, 17.576], [4.172, 3.11, 15.18], [5.732, 2.816, 15.852], [8.113, 10.471, 17.429], [7.499, 10.175, 14.257], [4.674, 6.611, 17.727], [1.752, 3.196, 14.459], [10.437, 6.807, 12.847], [4.202, 4.024, 18.132], [8.38, 8.808, 15.89], [0.967, 1.175, 15.543], [1.634, 8.57, 16.031], [8.762, 7.994, 13.69], [6.937, 3.091, 14.573], [5.109, 7.675, 16.313], [8.934, 5.948, 15.896], [3.216, 7.361, 13.273], [6.128, 6.682, 15.244], [8.107, 1.672, 13.516]]}, "run_times": ["melt and quench of 2 cells with the learned potential PET-MAD, 64 runs (165 atoms): 2,014 to 6,081 s each on 4 vCPUs (AMD EPYC, Intel Xeon).", "r²SCAN relaxation, 128 runs (165 atoms): 111 to 1,196 s each on 16 vCPUs (AMD EPYC, Intel Xeon).", "HSE06 single point, 4 runs (165 atoms): 721 to 975 s each on 16 vCPUs (AMD EPYC, Intel Xeon)."]}